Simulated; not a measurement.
{"formula": "Tl4USe5", "space_group": "I4/m", "property": "effective masses", "method": {"name": "r²SCAN+rVV10 without spin–orbit coupling or phonons, as the bare bands' conductivity masses, averaged over each edge's carriers at 300 K", "program": "The DFT code and BoltzTraP2 26.3.1"}, "notes": ["A carrier's mass is the harmonic mean over directions.", "The distance to the next band is the least at one k-point, among the states within 0.1 eV of the edge.", "A density-of-states mass gives the effective density of states at 300 K, and can lie under the conductivity mass where a band isn't parabolic.", "Spin–orbit coupling splits a degenerate valence top, and can make the holes' density-of-states mass lighter.", "Values are capped at 50 mₑ. A heavier mass is only rough, and the interpolation's noise can make it far too light.", "In reality an actinide's 5f bands are much changed by spin–orbit coupling and by correlation, which are left out, so the figures for any edge that is made of them are only a rough guide.", "Coordinates of k are in the reciprocal axes of the conventional cell.", "The remaining notes are on the crystal's structure and ground state.", "Without spin–orbit coupling, a narrow gap in r²SCAN+rVV10 of a compound of Sb, Te, Hg or Tl can be too wide as well as too narrow.", "With spin–orbit coupling a gap in r²SCAN+rVV10 is usually too narrow, so it needn't be nearer the real one than the gap without."], "caution": "Some of these results are doubtful; see the notes after them.", "structure": {"cell": {"a": 9.928, "c": 5.963}, "sites": [["Tl", "8h", 0.1801, 0.4208, 0], ["U", "2a", 0, 0, 0], ["Se", "2b", 0, 0, 0.5], ["Se", "8h", 0.1121, 0.7596, 0]], "relaxed_in": "r²SCAN+rVV10", "starting_structure": "a calculated one from the Open Quantum Materials Database"}, "values": {"electron_mass_mₑ": "over 50", "electron_masses_by_direction_mₑ": {"in the ab plane": "over 50", "along c": "over 50"}, "electron_density_of_states_mass_mₑ": 36, "effective_density_of_conduction_states_at_300_K_per_cm3": 5.3e+21, "conduction_bottom_at": "zone-boundary point k = (0.5, 0, 0.5)", "distance_to_the_next_conduction_band_eV": 0.05, "hole_mass_mₑ": 0.84, "hole_masses_by_direction_mₑ": {"in the ab plane": 5.0, "along c": 0.31}, "hole_density_of_states_mass_mₑ": 4.3, "effective_density_of_valence_states_at_300_K_per_cm3": 2.3e+20, "valence_top_at": "near k = (0.04, 0.04, 0.53)", "distance_to_the_next_valence_band_eV": 0.0}, "ground_state": {"method": "r²SCAN+rVV10", "program": "dft", "energy_above_hull_meV_per_atom": 53, "magnetic_order": "none"}, "notes_on_the_results": {"notes": ["The conduction band comes within 0.02 eV of its bottom at a point near k = (0.04, 0.04, 0.53) too.", "Electrons, whose edge lies at the zone-boundary point k = (0.5, 0, 0.5): 500 mₑ in the ab plane and 67 along c, with a harmonic mean of 160. Their band comes within 0.02 eV of that edge at a point near k = (0.04, 0.04, 0.53), where the gap counts as direct. Their density-of-states mass, with all bands and valleys, is 35.6 mₑ. At the edge's own wavevector, the next band lies 0.05 eV higher. Among the states within 0.1 eV of the edge, that vertical distance is no smaller.", "Two bands meet at the valence top, to within 5 meV.", "HSE06 puts a band edge in another valley, so the masses may differ from these.", "The remaining notes are on the crystal's structure and ground state.", "The crystal's relaxation began in space group I4 with 10 atoms in the primitive cell, and ended within 0.03 Å of the higher symmetry of space group I4/m."], "on_the_method": {"known_error": "We have no test on bands as narrow as its electrons', whose masses depend strongly on the functional, and whose real carriers often hop as small polarons."}}, "run_times": {"this_property": ["r²SCAN+rVV10 single point with band energies, 2 runs (10 atoms, 96 k-points): 35 s (bands at 1 k-point) and 43 s (bands at 31 k-points) on 4 vCPUs (Intel Xeon).", "r²SCAN+rVV10 single point with band energies, 5 runs (10 atoms, 96 k-points): from 31 s (bands at 266 k-points) to 1.7 min (bands at 320 k-points) on 16 vCPUs (Intel Xeon), summing to 4.2 min.", "BoltzTraP2, band interpolation and Boltzmann transport (10 atoms, 9 bands, 714 irreducible k-points): 20 s on 4 vCPUs (AMD EPYC).", "Together these used 73 vCPU-minutes."]}}